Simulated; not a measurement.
{"formula": "Sr2Br3Cl", "space_group": "C2/m", "property": "electric field gradients and quadrupole couplings", "method": {"name": "r²SCAN+rVV10", "program": "dft", "known_error": "In our tests on 74 crystals, 83 quadrupole couplings of various elements lay typically 10% from the measured ones, and within 25% four times in five, though small ones can be far off."}, "notes": ["The gradients are for atoms at rest. Vzz is the tensor's principal value of largest size. A coupling is the size of eQVzz/h, for the isotope's tabulated quadrupole moment Q (Stone, IAEA, INDC(NDS)-0833, 2021). A site's number counts its element's sites in the structure's order.", "The remaining notes are on the crystal's structure and ground state.", "The gap of a halide in r²SCAN+rVV10 is typically 25 to 35% too narrow, by our tests."], "caution": "Some of these results are doubtful; see the notes after them.", "structure": {"cell": {"a": 17.098, "b": 4.693, "c": 10.982, "beta": 113.11}, "sites": [["Sr", "4i", 0.1133, 0, 0.4156], ["Sr", "4i", 0.3601, 0, 0.164], ["Br", "4i", 0.1643, 0, 0.0262], ["Br", "4i", 0.2887, 0, 0.3965], ["Br", "4i", 0.4461, 0, 0.7768], ["Cl", "4i", 0.0723, 0, 0.6581]], "relaxed_in": "r²SCAN+rVV10", "starting_structure": "a calculated one from the Alexandria database"}, "values": {"sites": {"Sr1": {"Vzz_1e21_V_per_m2": 1.1, "asymmetry": 0.45, "isotope": "87Sr", "quadrupole_coupling_size_MHz": 8.13, "highest_NQR_line_MHz": 1.33}, "Sr2": {"Vzz_1e21_V_per_m2": 2.27, "asymmetry": 0.04, "isotope": "87Sr", "quadrupole_coupling_size_MHz": 16.8, "highest_NQR_line_MHz": 2.79}, "Br1": {"Vzz_1e21_V_per_m2": -3.34, "asymmetry": 0.73, "isotope": "79Br", "quadrupole_coupling_size_MHz": 24.9, "highest_NQR_line_MHz": 13.5}, "Br2": {"Vzz_1e21_V_per_m2": 2.14, "asymmetry": 0.07, "isotope": "79Br", "quadrupole_coupling_size_MHz": 16.0, "highest_NQR_line_MHz": 8.0}, "Br3": {"Vzz_1e21_V_per_m2": -2.92, "asymmetry": 0.27, "isotope": "79Br", "quadrupole_coupling_size_MHz": 21.8, "highest_NQR_line_MHz": 11.0}, "Cl": {"Vzz_1e21_V_per_m2": 0.59, "asymmetry": 0.89, "Vzz_axis": "along b", "isotope": "35Cl", "quadrupole_coupling_size_MHz": 1.17, "highest_NQR_line_MHz": 0.656}}}, "ground_state": {"method": "r²SCAN+rVV10", "program": "dft", "energy_above_hull_meV_per_atom": 46, "magnetic_order": "none"}, "notes_on_the_results": {"notes": ["By Löwdin's projections, Cl's p orbital along the axis of Vzz holds 1.83 electrons, and the two across it 1.83 each on average. These counts move charge from anions to cations, so they compare only between sites with like neighbours, and to about 0.03 electron. In our tests an imbalance of under 0.2 electron followed the gradient poorly.", "Where the asymmetry is near 1, Vzz's sign and axis say little."]}, "run_times": {"this_property": ["r²SCAN+rVV10 single point with electric field gradients (12 atoms, 108 k-points): 10 s on 16 vCPUs (Intel Xeon).", "r²SCAN+rVV10 single point (12 atoms, 108 k-points): 19 s on 16 vCPUs (Intel Xeon).", "Together these used 7.7 vCPU-minutes."]}}